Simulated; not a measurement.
{"material": "amorphous Zr₀.₆Ga₀.₄O₁.₈ on 4H-SiC", "family": "amorphous insulators on GaN and silicon carbide", "design": {"channel": "4H-SiC", "host": "Zr", "guest": "Ga", "share": 0.4, "nitrogen": 0}, "what": "band alignment of amorphous Zr₀.₆Ga₀.₄O₁.₈ on 4H-SiC(0001)", "method": "The line-up is the mean of 10 stacks in r²SCAN, and the insulator's edges are the median of 6 vibrating cells in dielectric-dependent PBE0. All were quenched with the learned potential PET-MAD. The channel's edges are HSE06's, with spin–orbit coupling. The code is our DFT code, but for the channel's lattice and spin–orbit shift and the permittivity, which are VASP's. The interfaces are abrupt, with no interlayer. A stack has a gap if r²SCAN gives it over 0.3 eV at its one k-point. The others are averaged in, and the barriers are unsound if they are the majority. The optical permittivity is from r²SCAN in VASP.", "check_against_measurements": {"summary": "Barriers for holes were compared with 18 photoemission values from three groups, mostly of simple oxides on GaN. A change of insulator within one group's values was 0.63 eV off, against 1.03 eV for predicting no change, but among the metal oxides alone it was hardly better than predicting no change. Barriers for electrons failed the same check (1.6 eV off, no better than no change), and oxynitrides, the interface's own dipole and the other properties are unchecked.", "properties": {"barrier for holes": {"bar": "missed, with an error in a change of 0.63 eV, where 0.5 was allowed and predicting no change gives 1.03", "least_change_taken_as_resolved": "0.65 eV"}}, "failed": {"barrier for electrons": "an error in a change of 1.63 eV, against a bar of 0.50 and 1.60 for predicting no change"}}, "known_limit": "Against 12 measured cases on GaN and SiC, ten of this method's conduction edges were within about 0.8 eV, as often high as low. MgO's was about 3 eV too low, and that of an oxide of Al and Ti 1.5 eV too high. So a change in the barrier for electrons between insulators was no better than predicting none.", "caveats": ["By our own rule, a cell is partly crystallised if its cations' strongest Bragg peak is over half a perfect crystal's. Glassy ones have 0.15 to 0.4 of it, and some lie between.", "The hybrid's gaps of these glasses can miss those of real films by about 2 eV either way. Silica's is 9.9 eV against a measured 8.9 (Afanas'ev and Stesmans, 2000), and MgO's barriers on GaN are 2.3 eV for holes and 0.1 for electrons, against a measured 1.2 and 2.8 (Supardan and colleagues, 2019)."], "percent_of_stacks_with_a_gap": 90.0, "channel_gap_ev": 3.137, "values": {"electron_barrier_ev": 0.498, "hole_barrier_ev": 1.889, "insulator_gap_ev": 5.524, "density_g_cm3": 5.222, "optical_permittivity": 4.176}, "standard_errors_of_sampling": {"electron_barrier_ev": 0.103, "hole_barrier_ev": 0.097, "insulator_gap_ev": 0.063, "density_g_cm3": 0.081, "optical_permittivity": 0.051}, "partly_crystallised_but_counted_with_the_rest": {"stacks": "0 of 10", "cells_of_the_glass": "1 of 6"}, "definitions": "The barrier for holes is the channel's valence edge less the insulator's, and that for electrons is the insulator's conduction edge less the channel's. By our own rule, the glass's valence edge passes over one filled level for every 20 anions, which in oxides usually puts it 0.2 to 0.7 eV under the highest, and with nitrogen can put it further. Its conduction edge passes over up to as many empty levels that are spread over fewer than ten atoms.", "run_times": ["r²SCAN and HSE06 on the channel's crystal in our DFT code (8 atoms): 8 s on 16 vCPUs (Intel Xeon).", "melt, quench and vibrations of the glass with PET-MAD, 6 runs (112 atoms): 2,018 to 3,136 s each on 4 vCPUs (AMD EPYC).", "r²SCAN relaxation of the glass in our DFT code, 6 runs (112 atoms): 100 to 1,210 s each on 16 vCPUs (AMD EPYC, Intel Xeon).", "levels of the glass in our DFT code, once with HSE06 and twice with dielectric-dependent PBE0, 6 runs (112 atoms): 332 to 694 s each on 16 vCPUs (AMD EPYC, Intel Xeon).", "melt and quench of the insulator on the channel with PET-MAD, 10 runs (278 atoms): 1,293 to 3,552 s each on 16 vCPUs (AMD EPYC).", "r²SCAN relaxation of the stack in our DFT code, 10 runs (374 atoms): 189 to 308 s each on 16 vCPUs (AMD EPYC, Intel Xeon)."]}